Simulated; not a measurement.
{"formula": "Au2CuGa", "space_group": "Amm2", "property": "electric field gradients and quadrupole couplings", "method": {"name": "r²SCAN", "program": "dft", "known_error": "These runs use's own PAW data, which differ from the ground state's."}, "notes": ["The gradients are for atoms at rest. Vzz is the tensor's principal value of largest size. A coupling is the size of eQVzz/h, for the isotope's tabulated quadrupole moment Q (Stone, IAEA, INDC(NDS)-0833, 2021).", "Spin–orbit coupling is left out, which can move the gradients at and beside Au. In our tests it moved some heavy elements' by next to nothing, and Bi's in Bi₂Se₃ by over half."], "caution": "Some of these results are doubtful; see the notes after them.", "structure": {"cell": {"a": 3.093, "b": 6.796, "c": 5.89}, "sites": [["Au", "4d", 0, 0.2171, 0], ["Cu", "2b", 0.5, 0, 0.2921], ["Ga", "2b", 0.5, 0, 0.7181]], "relaxed_in": "r²SCAN", "starting_structure": "a calculated one from the Alexandria database"}, "values": {"sites": {"Au": {"Vzz_1e21_V_per_m2": -8.39, "asymmetry": 0.42, "Vzz_axis": "at 84° to its shortest bond (to Ga)", "isotope": "197Au", "quadrupole_coupling_size_MHz": 111, "highest_NQR_line_MHz": 57.1}, "Cu": {"Vzz_1e21_V_per_m2": -1.08, "asymmetry": 0.67, "isotope": "63Cu", "quadrupole_coupling_size_MHz": 5.72, "highest_NQR_line_MHz": 3.07}, "Ga": {"Vzz_1e21_V_per_m2": -3.55, "asymmetry": 0.89, "isotope": "69Ga", "quadrupole_coupling_size_MHz": 14.7, "highest_NQR_line_MHz": 8.27}}}, "ground_state": {"method": "r²SCAN", "program": "dft", "energy_above_hull_meV_per_atom": 46, "magnetic_order": "none"}, "notes_on_the_results": {"notes": ["By Löwdin's projections in the DFT code, Au's d orbitals hold 9.67 electrons, and dxy + dx²−y² − (dxz + dyz)/2 − dz² is −0.06, with z along the axis of Vzz. These counts move charge from anions to cations, so they compare only between sites with like neighbours, and to about 0.03 electron. A positive imbalance makes Vzz more positive, but uneven p orbitals, which aren't counted, often outweigh it.", "The gradient at Au is less sure than the known error says. Those of linear gold(I) were 11 to 38% too small, and those of square-planar gold(III) up to 1.9 mm/s off, most of all where the measured one is near zero.", "At Cu and Ga, a coarser mesh of k-points may change the gradient by up to a quarter, or by 0.04 × 10²¹ V/m² where it is small.", "Where the asymmetry is near 1, Vzz's sign and axis say little."]}, "run_times": {"this_property": ["r²SCAN single point with electric field gradients (4 atoms, 16,606 k-points): 49 s on 16 vCPUs (Intel Xeon).", "r²SCAN single point with electric field gradients on a coarser k-mesh as a check (4 atoms, 6,300 k-points): 47 s on 4 vCPUs (Intel Xeon).", "r²SCAN single point (4 atoms, 3,388 k-points): 64 s on 4 vCPUs (AMD EPYC).", "Together these used 20 vCPU-minutes."]}}